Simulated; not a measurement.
{"formula": "SrYAl3O7", "space_group": "Cmm2", "property": "Bader charges", "method": {"name": "r²SCAN, with Bader's analysis of the density", "program": "our DFT code", "known_error": "In our tests on over 100 crystals, our DFT code's and VASP's mean charges of an element differed by 0.01 e in the median, and by about 0.3 e at most, in perchlorates, where our DFT code's match a calculation with all the electrons."}, "notes": ["Sites are numbered by element in the order of the structure's list, and are given only where an element's atoms differ by 0.05 e or more.", "A Bader charge is not an oxidation state: in a salt it's usually smaller, and in an alloy it also counts how the atoms share the space.", "Our own script averages the atoms' charges, and gives any maximum of the density on a bond between two like atoms of a non-metal or metalloid to those atoms.", "The remaining notes are on the crystal's structure and ground state.", "The gap in r²SCAN is typically 20 to 30% too narrow, by our tests."], "structure": {"cell": {"a": 10.906, "b": 11.109, "c": 5.118}, "sites": [["Sr", "4e", 0, 0.1611, 0], ["Y", "4d", 0.3405, 0, 0.0268], ["Al", "4c", 0.25, 0.25, 0.4998], ["Al", "4d", 0.1498, 0, 0.47], ["Al", "4e", 0, 0.3601, 0.5496], ["O", "2a", 0, 0, 0.3583], ["O", "2b", 0, 0.5, 0.7127], ["O", "4d", 0.1628, 0, 0.8054], ["O", "4e", 0, 0.3746, 0.2106], ["O", "8f", 0.1257, 0.2897, 0.6952], ["O", "8f", 0.2203, 0.122, 0.3034]], "relaxed_in": "r²SCAN", "starting_structure": "a calculated one from the Materials Project"}, "values": {"mean_charges_e": {"Sr": 1.65, "Y": 2.3, "Al": 2.55, "O": -1.66}, "charges_of_unlike_sites_e": {"O1": -1.7, "O2": -1.67, "O3": -1.6, "O4": -1.6, "O5": -1.69, "O6": -1.67}, "mean_basin_volumes_Å3": {"Sr": 16.9, "Y": 13.1, "Al": 3.5, "O": 16.4}}, "ground_state": {"method": "r²SCAN", "program": "our DFT code", "energy_above_hull_meV_per_atom": 18, "magnetic_order": "none"}, "run_times": {"this_property": ["Our DFT code, r²SCAN single point with Bader charges (24 atoms, 128 k-points): 41 s on 4 vCPUs (AMD EPYC)."]}}